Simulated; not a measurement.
{"formula": "MgZnTe2", "space_group": "P-4m2", "property": "point defect", "of": {"defect": "Zn on Mg's site"}, "method": {"name": "r²SCAN+rVV10 supercell at one k-point, searched from several starting structures in PBEsol, corrected for its size, and set against HSE06's band edges", "program": "VASP 6.6.1, with our DFT code for the band edges and the permittivity, and pydefect 0.10.1 for the correction"}, "notes": ["Charges from +2 to −2 were calculated, in a supercell of 48 atoms whose images lie 11.7 Å apart. There, at one mean-value k-point, away from Γ, VASP relaxed 16 defect structures with PBEsol, and then, with r²SCAN+rVV10, the best at each charge that the defect held. A relaxation stops, often at its first step in the second functional, once it is predicted to gain under 4 meV more in the first or 8 meV in the second, and that gain is counted. One that runs out of steps may have up to 50 meV left. The size correction (after Kumagai and Oba) uses a static permittivity of 8.6 to 8.8 by axis.", "The remaining notes are on the crystal's structure and ground state.", "The gap in r²SCAN+rVV10 is typically 20 to 30% too narrow, by our tests.", "With spin–orbit coupling a gap in r²SCAN+rVV10 is usually too narrow, so it needn't be nearer the real one than the gap without."], "caution": "Some of these results are doubtful; see the notes after them.", "values": {"host_band_gap_eV": 2.54, "stable_charges": [0], "transition_levels": [], "formation_energy_with_fermi_level_at_valence_band_top_eV": {"+2": 0.97, "+1": 0.34, "0": -0.01}, "formation_energy_with_fermi_level_in_mid_gap_eV": -0.01, "growth_for_these_energies": {"favours_the_defect": "most", "chemical_potentials_from_elements_at_0_K_eV": {"Zn": 0.0, "Mg": -0.99}, "in_equilibrium_with": ["the phases into which the crystal would decompose, in its place", "solid MgTe from the Materials Project", "solid ZnTe from the Materials Project"]}}, "structure": {"cell": {"a": 4.409, "c": 6.319}, "sites": [["Mg", "1a", 0, 0, 0], ["Zn", "1c", 0.5, 0.5, 0.5], ["Te", "2g", 0, 0.5, 0.2651]], "relaxed_in": "r²SCAN+rVV10", "starting_structure": "a calculated one, made by putting other elements into a structure from the Materials Project or the Crystallography Open Database and relaxing it with the learned potential PET-OMat"}, "ground_state": {"method": "r²SCAN+rVV10", "program": "our DFT code", "energy_above_hull_meV_per_atom": 21, "magnetic_order": "none"}, "notes_on_the_results": {"notes": ["Aligned by the mean electrostatic potential, HSE06's valence-band top lies 0.27 eV below r²SCAN+rVV10's, and its conduction-band bottom 0.17 eV above r²SCAN+rVV10's, whose gap is 2.11 eV with the supercell's settings. These values leave out spin–orbit coupling, which narrows the ground state's gap by 0.26 eV. Unless it is said below, a deep level stays put while those edges move, so its depth changes by that edge's shift.", "The defect is neutral at every Fermi level, with no level in the gap. No positive state was found to be stable in the gap (though the crossing (+1/0) lies only 0.35 eV inside the valence band).", "At a charge of 0, it has 4 Te at 2.65 Å, where Mg had 4 Te at 2.77 Å.", "These energies put the crystal 21 meV per atom above its competing phases of other formulas, which is within the functional's error, so it is taken as level with them, which narrows the chemical potentials' range or fixes them.", "When neutral it costs about nothing, so it mixes freely with the host.", "At a charge of +1, where it isn't stable, the last carriers may be the band's own, which only so small a cell holds near the defect. An electron that might trap itself beside it wasn't sought. Only the nearest neighbours are listed, so longer bonds may be left out. HSE06 often makes so wide a gap too narrow, by a few tenths of an eV or, in the widest, by over 2 eV, so levels may lie further from one edge or both than is given, and one just inside the true gap may be missed. The edges' error also passes into the formation energies of charged states, and of those with a shallow or localised carrier.", "The remaining notes are on the crystal's structure and ground state.", "Another structure of this formula, one from Alexandria in space group I-42d, lies 6 meV per atom below the crystal."], "on_the_method": {"known_error": "This sort of defect wasn't checked systematically, but donors' levels deeper than 0.1 eV were 0.4 eV from measured ones on average, and anion vacancies' 0.6 eV; formation energies were 0.5 eV off for Schottky and Frenkel pairs, nearly all in halides, and a like calculation of neutral oxygen vacancies was 0.8 eV off."}}, "run_times": {"this_property": ["Our DFT code, r²SCAN single point, 2 runs (4 atoms): 5 s (72 k-points) and 7 s (294 k-points) on 4 vCPUs (AMD EPYC).", "Our DFT code, r²SCAN single point with band energies, 2 runs (4 atoms, 72 k-points): 5 s (bands at 10 k-points) and 9 s (bands at 63 k-points) on 4 vCPUs (AMD EPYC).", "Our DFT code, HSE06 single point with band energies (4 atoms, 72 k-points, bands at 2 k-points): 29 s on 16 vCPUs (AMD EPYC).", "Our DFT code, r²SCAN single point with band energies (4 atoms, 245 k-points, bands at 4 k-points): 4 s on 4 vCPUs (Intel Xeon 6975P-C).", "Our DFT code, r²SCAN DFPT Γ-point phonons, permittivity and Born charges with their ground state (4 atoms, 108 k-points, 256-point k-mesh for the density and further k-points of its own for the field's response): 42 s on 4 vCPUs (Intel Xeon 6975P-C).", "pydefect, finite-size charge corrections, 15 runs: 2 to 3 s each on 4 vCPUs (AMD EPYC), summing to 44 s.", "Its runs, timed or not, include those on the perfect crystal, and any on an element, but not those behind its hull of competing phases."]}}